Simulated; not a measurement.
{"formula": "Cs2GaTiS4", "space_group": "Fddd", "property": "refractive index and optical absorption", "method": {"name": "r²SCAN+rVV10 by independent particles, moved to HSE06's gap, without excitons, local fields, phonons or spin–orbit coupling", "program": "dft", "known_error": "We have no test on magnets, and in our tests on 54 other crystals with direct gaps over 1.2 eV, it missed the refractive index measured below the gap by 3% on average."}, "notes": ["HSE06 can hold up moments and open a false gap in a compound that is really a metal, as many with one d electron or a mixed valence are.", "The onsets share the error of HSE06's gap. In our tests on 44 magnetic insulators of 3d metals, HSE06 missed the measured gap, mostly an edge of absorption, by 0.7 eV on average, and was usually too wide.", "The remaining notes are on the crystal's structure and ground state.", "Without a U, the gap in r²SCAN+rVV10 of a compound with moments on an open d shell can be several times too narrow.", "r²SCAN+rVV10 can choose the wrong magnetic order, or give one to a crystal that really has none."], "caution": "Some of these results are doubtful; see the notes after them.", "values": {"refractive_index_at_long_wavelengths": 2.01, "electronic_permittivity": 4.03, "refractive_index_at_589_nm": 2.22, "refractive_index_at_589_nm_by_polarisation": {"along a": 2.63, "along b": 1.98, "along c": 1.99}, "birefringence_at_long_wavelengths": 0.288, "birefringence_at_589_nm": 0.65, "abbe_number": null, "onset_of_direct_absorption_at_1_per_μm_eV": 2.19, "onset_above_band_gap_eV": 0.02, "onset_of_direct_absorption_at_10_per_μm_eV": 2.26, "direct_absorption_at_589_nm_per_μm": 0, "efficiency_of_an_ideal_solar_cell_0.5_μm_thick_by_direct_absorption_percent": 13.0}, "structure": {"origin_choice": 2, "cell": {"a": 5.922, "b": 13.593, "c": 24.666}, "sites": [["Cs", "16g", 0.125, 0.125, 0.4489], ["Ga", "8a", 0.125, 0.125, 0.125], ["Ti", "8b", 0.125, 0.125, 0.625], ["S", "32h", 0.13, 0.2816, 0.9254]], "relaxed_in": "r²SCAN+rVV10", "starting_structure": "a calculated one from the Alexandria database"}, "ground_state": {"method": "r²SCAN+rVV10", "program": "dft", "energy_above_hull_meV_per_atom": 100, "magnetic_order": "antiferromagnetic"}, "notes_on_the_results": {"notes": ["Every transition is moved up by 1.49 eV, which makes the least direct gap 2.19 eV, as in HSE06. That is also its band gap, to within 0.02 eV.", "The transition across r²SCAN+rVV10's least direct gap is forbidden or nearly so: its Kane energy 2|p|²/m is under 0.01 eV. No transition at that point up to 3.0 eV higher has a mean Kane energy of 1 eV. But absorption is strong just above that gap, so the transition across the least direct gap doesn't describe the edge.", "The polarisations' onsets lie close together: their spread, from where one reaches 1 per μm to where all do, is 0.06 eV.", "Up to 9 eV, the mean ε₂, smoothed by 0.1 eV, has 5 peaks, of which the lowest in energy and the most prominent are 1.2 at 2.3 eV, 1.5 at 3.2 eV, 6.2 at 6.8 eV and 5.9 at 8.3 eV.", "The mean index doesn't rise from 656 nm to 486, where it is 2.12 and 2.08, so it has no Abbe number.", "Sunlight (AM1.5G) offers 11.0 mA/cm² above the band gap of 2.18 eV, of which a film 500 nm thick on a mirror, with no reflection at its front, absorbs 7.6. With only the radiative loss of a perfect absorber with that gap, a film's efficiency would be 13.0%. That is as uncertain as the absorption near the edge.", "The shift exceeds the gap that it corrects, so the strength of the absorption near the edge is uncertain. Where that absorption is strong, the index is uncertain too, even at long wavelengths. In a magnet one shift for all transitions is crude, and those within an ion's own shell, which colour many such crystals, are missing.", "The order of its spins splits polarisations that the given structure makes alike, so the spread of the onsets is unsure, and the birefringence may owe something to that order."]}, "run_times": {"this_property": ["HSE06 single point with band energies (32 atoms, 6 k-points, bands at 8 k-points, spin-polarised): 91 s on 32 vCPUs (Intel Xeon).", "r²SCAN+rVV10 single point with independent-particle optics (32 atoms, 60 k-points, 326 bands, k·p interpolation between the k-points, spin-polarised): 8.3 min on 16 vCPUs (Intel Xeon).", "r²SCAN+rVV10 single point with independent-particle optics (32 atoms, 60 k-points, 1 k-point for the optics, 71 empty bands, spin-polarised): 2.7 min on 16 vCPUs (Intel Xeon).", "Together these used 3.7 vCPU-hours."]}}